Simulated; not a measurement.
{"formula": "NbRh6Ir2", "space_group": "C2/m", "property": "optical response and colour of a metal", "method": {"name": "r²SCAN", "program": "dft", "known_error": "In our tests on 21 metals, its reflectance near 633 nm missed the measured one by 4 percentage points in the median, but by 19 to 28 in copper, TiN and AuAl₂, and in an earlier test by 38 in VN."}, "notes": ["The spectrum is that of independent particles, without local fields or spin–orbit coupling. The free electrons' damping isn't calculated, but taken as 0.1 eV. The transitions between bands are smeared by 0.1 eV, and their lifetimes, which would smooth peaks and dips, are left out.", "A reflectance is a flat surface's at normal incidence, and the colour is that of its mirror reflection in daylight. They and ε are means over polarisations. The film is free-standing and has that mean ε, and the sunlight is AM1.5G. The sphere is far smaller than the wavelength, and a value for a range is a mean over photon energy.", "The lowest plasmon is taken as the first energy at which ε₁ rises through zero with an ε₂ under 2, or under 5 if that zero is sharp. The strongest peak of energy loss can lie far higher. Over 8 eV ε₁ often grazes zero, so the plasmon can be many eV wide, and another zero could have counted. Its energy hasn't been tested against measurement."], "structure": {"cell": {"a": 8.608, "b": 3.843, "c": 8.153, "beta": 108.47}, "sites": [["Nb", "2a", 0, 0, 0], ["Rh", "4i", 0.0006, 0, 0.3293], ["Rh", "4i", 0.333, 0, 0.1118], ["Rh", "4i", 0.3362, 0, 0.4493], ["Ir", "4i", 0.3316, 0, 0.7743]], "relaxed_in": "r²SCAN", "starting_structure": "a calculated one from the Alexandria database"}, "values": {"unscreened_plasma_energy_of_free_electrons_eV": 4.59, "least_unscreened_plasma_energy_over_polarisations_eV": 4.02, "polarisation_of_plasmon_and_onset": "in the direction in which the crystal conducts best", "lowest_plasmon_eV": 9.54, "interband_onset_eV": null, "reflectance_percent": {"450 nm": 70, "550 nm": 73, "633 nm": 74, "650 nm": 74}, "permittivity_at_633_nm": {"ε1": -21, "ε2": 37}, "interband_ε2": {"0.5 eV": 247, "0.75 eV": 133, "1 eV": 91, "1.25 eV": 67, "1.5 eV": 53, "2 eV": 36, "3 eV": 22, "5 eV": 6.3}, "plasmonic_quality_−ε1/ε2_at_633_nm": 0.58, "colour_CIELAB": {"L*": 88, "a*": 0, "b*": 2, "C*": 2}, "sunlight_absorbed_by_an_opaque_piece_percent": 23, "daylight_through_a_10_nm_film_percent": 10, "width_of_hyperbolic_range_eV": 0.0, "absorption_of_a_small_sphere_in_water_um2_per_um3": {"400 to 700 nm": 7.8, "700 to 1350 nm": 1.9}, "mean_interband_ε2_from_800_to_2500_nm": 104}, "ground_state": {"method": "r²SCAN", "program": "dft", "energy_above_hull_meV_per_atom": 65, "magnetic_order": "none"}, "notes_on_the_results": {"notes": ["The free electrons' plasma energy is 4.59 eV (5.1 along b, 4.6 at 3° from a and 4.0 nearly perpendicular to the ab plane). The plasmon is given for light polarised in the direction in which the crystal conducts best. With the transitions between bands, the lowest plasmon lies at 9.54 eV, where that polarisation's ε₁ rises through zero and ε₂, with the free electrons' part, is 1.9.", "For light polarised in the direction in which the crystal conducts best, the ε₂ of the transitions between bands is already over 1 at 0.3 eV, the lowest energy that is looked at, so no onset is given. A clear window, in which it stays under 1 just above the plasmon, is looked for only where the plasmon lies under 5 eV.", "At 633 nm, depending on the polarisation, the reflectance runs from 69 to 77%, a contrast of 9 points by the unrounded values.", "The absorption of a small sphere of it in water has no strong, clear peak between 0.5 and 5 eV, but rises to 55 μm² per μm³ by 5 eV. The sphere's plasmon needs ε₁ near −3.5 and a small ε₂."]}, "run_times": {"this_property": ["r²SCAN single point with independent-particle optics (9 atoms, 540 k-points, 161 bands, k·p interpolation between the k-points): 82 s on 16 vCPUs (Intel Xeon)."]}}